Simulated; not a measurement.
{"material": "amorphous SiO₂/largely crystalline HfO₂ with an oxide layer of 50% Ga and 50% Ta", "family": "dipole layers between amorphous silica and largely crystalline hafnia", "design": {"dopant": "Ta", "codopant": "Ga", "share": 50}, "added_cations_1e14_per_cm2": {"Ga": 3.63, "Ta": 3.63}, "method": "Learned potentials made this structure. NEP89 quenched the two films, and PET-MAD relaxed them, and then, with every mass set to 25 u, melted the middle of the stack at 5000 K, held it at 3200 K for 4.5 ps, cooled it to 1400 K in 9 ps and then to 100 K, and relaxed it. r²SCAN at 500 eV (PAW, Γ point, dipole correction) then relaxed it for up to 12 steps, towards 0.12 eV/Å. Atoms tagged 0 stayed where the potentials put them, and those tagged 2 moved as one body. The undoped stacks' and crystalline oxides' values were calculated beforehand in the DFT code, with the same PAW files. A threshold shift is the vacuum step of a blank, which is the same stack with a layer of HfO₂, less this stack's.", "check_against_measurements": "This method missed its check: for six elements, differences between mean shifts were 0.32 V off, where 0.25 was allowed and predicting no change gives 0.44. That supports a large change's direction, and not its size. The other quantities are unchecked. No measured shift was compared for Ga.", "limits": "There is no silicon channel, gate metal or fixed charge, and the layer was put at the interface by hand. The potentials have no explicit long-range electrostatics. PET-MAD's energies favour large dipoles more than r²SCAN's do, so it probably exaggerates differences between layers. The slab's free faces can set its gap. The melt's height is fixed by an assumed volume for each oxide, which the added thickness mostly repeats.", "note": "This is one small glass. Its step scatters from glass to glass by 0.6 to 1.2 V, depending on the layer, so only the mean of many is a prediction. A state's shares are as the DFT code divides it among the atoms, and another division would give other shares.", "zero_of_the_shifts": "The blank only adds HfO₂ to HfO₂, which should shift nothing, yet its vacuum step lies 0.26 ± 0.05 V from that of the stack with no layer, for an unknown cause. So the zero of these shifts is unsure by about that much, and those from the blank were mostly more negative than the measured ones.", "threshold_shift_of_all_cells_V": {"mean": 0.022, "standard_error": 0.058, "cells": 127, "mean_from_the_stack_with_no_layer": 0.29}, "r2SCAN": {"vacuum_step_hafnia_less_silica_eV": -0.952, "slab_gap_eV": 4.03, "highest_filled_state_shares": {"Si": 0.0, "O": 0.95, "Hf": 0.04, "Ta": 0.01, "Ga": 0.0}, "lowest_empty_state_shares": {"Si": 0.0, "O": 0.35, "Hf": 0.11, "Ta": 0.52, "Ga": 0.01}, "threshold_shift_V": -1.14, "largest_force_left_eV_per_angstrom": 0.109, "dopants": {"Ga": {"effective_coordination_number": 4.16, "oxygen_bond_angstrom": 1.864, "share_of_its_oxygens_on_Si": 0.07, "share_of_its_oxygens_on_Hf": 0.6}, "Ta": {"effective_coordination_number": 4.61, "oxygen_bond_angstrom": 1.914, "share_of_its_oxygens_on_Si": 0.15, "share_of_its_oxygens_on_Hf": 0.55}}, "Si_O_Si_bridges": 46, "oxygens_on_one_Si": 4, "O_O_bonds": 0}, "structure_from_the_learned_potentials": {"cell_angstrom": [10.5, 10.5, 29.0], "elements": "Si O Si Si Si O O O O Si O O Si O O O O O Si O O Si O O Si Si O Si O Si O O O O Si O O Si O Si O O O Si Si O Si Si Si O Si O O O Si O O O O O O O O Si O O O O O Si O O O Hf Hf Hf Hf Hf Hf O Hf O Hf O O O O O Hf Hf O O O O Hf O O O Hf O O O O O Hf O O O O Hf Hf Hf Hf O O O O O O O O Hf O Hf O O O Hf O O O O Hf O O O O Hf O Hf O O Hf O Ta Ta Ga O Ga Ta O O O O Ga O O O O O Ta O O O O O O Ga", "tags": "111101100011101111100011001001100010010001111001001111000110010000110111121221211111212122211222211112121211212212112211112112211122112222221222111111111111111111111111", "positions_angstrom": [[8.777, 8.665, 11.692], [9.245, 10.183, 11.952], [6.08, 7.633, 11.538], [2.291, 7.273, 9.352], [8.864, 7.868, 6.243], [10.423, 1.963, 11.633], [1.652, 6.053, 10.211], [5.533, 2.681, 6.581], [7.373, 4.471, 5.941], [2.384, 2.802, 8.796], [9.718, 7.552, 12.368], [9.299, 3.908, 10.234], [5.102, 4.909, 11.591], [10.433, 10.126, 8.472], [4.473, 9.988, 10.157], [8.783, 1.12, 9.71], [8.848, 8.36, 10.11], [3.326, 1.782, 9.619], [7.814, 7.457, 9.252], [9.747, 3.645, 5.292], [7.304, 3.575, 8.385], [9.928, 2.061, 5.672], [7.55, 6.617, 15.343], [8.943, 1.513, 15.933], [4.35, 5.27, 8.701], [6.373, 3.944, 7.091], [2.42, 8.457, 10.432], [0.784, 9.171, 7.459], [3.167, 4.187, 8.581], [1.987, 5.534, 11.724], [0.927, 4.331, 11.932], [6.188, 0.344, 5.562], [8.029, 0.079, 7.407], [1.421, 7.861, 8.145], [0.178, 3.364, 10.879], [2.064, 2.247, 7.333], [4.922, 0.519, 7.914], [6.273, 2.077, 11.896], [10.311, 8.581, 6.322], [8.949, 4.845, 6.073], [3.718, 6.763, 8.78], [6.042, 6.12, 12.096], [7.27, 8.461, 12.252], [8.54, 4.5, 8.947], [4.681, 0.913, 9.477], [1.906, 10.106, 6.776], [2.13, 1.106, 6.2], [9.066, 1.159, 11.306], [5.07, 1.144, 6.414], [5.334, 5.141, 7.432], [3.613, 9.184, 11.204], [4.621, 8.184, 11.947], [5.814, 1.623, 10.392], [7.979, 5.89, 9.512], [7.746, 10.481, 5.802], [3.649, 1.097, 5.616], [9.071, 6.394, 5.568], [5.223, 4.888, 9.987], [5.707, 3.565, 12.197], [9.815, 1.931, 7.301], [0.899, 1.515, 5.201], [5.844, 1.193, 13.159], [9.45, 4.824, 7.63], [9.256, 0.728, 8.24], [8.181, 7.773, 7.728], [7.981, 8.925, 5.362], [3.52, 5.088, 11.931], [7.887, 2.04, 11.931], [8.751, 1.072, 5.084], [0.356, 7.305, 13.46], [6.347, 7.759, 9.917], [1.051, 3.062, 9.583], [2.989, 8.811, 18.811], [7.007, 9.16, 23.486], [1.748, 7.25, 18.336], [8.757, 6.576, 22.388], [5.255, 1.324, 22.385], [3.267, 4.399, 19.697], [5.255, 6.574, 22.389], [4.321, 3.904, 17.597], [8.789, 7.623, 18.783], [4.298, 1.2, 15.344], [6.797, 5.158, 19.794], [2.652, 3.912, 15.214], [1.754, 10.455, 23.856], [1.826, 4.322, 18.078], [0.01, 5.168, 21.908], [10.323, 6.302, 14.598], [0.006, 9.163, 23.487], [1.755, 6.574, 22.392], [0.002, 10.417, 21.903], [1.597, 0.662, 20.027], [3.382, 2.241, 19.21], [3.504, 10.412, 21.901], [0.006, 3.911, 23.489], [7.007, 2.438, 22.097], [1.753, 2.761, 23.913], [5.45, 6.568, 20.245], [4.849, 9.867, 16.328], [3.261, 9.223, 15.24], [9.252, 8.178, 16.696], [8.757, 8.012, 23.914], [7.47, 9.114, 18.174], [5.255, 10.453, 23.858], [7.072, 10.34, 19.794], [0.007, 7.693, 22.097], [1.614, 6.18, 20.12], [5.478, 1.221, 20.227], [8.754, 10.454, 23.862], [3.69, 0.123, 19.695], [8.757, 1.325, 22.387], [3.506, 9.161, 23.486], [10.251, 10.157, 19.883], [1.756, 8.014, 23.916], [3.602, 6.192, 18.499], [4.752, 5.792, 15.724], [7.008, 10.411, 21.902], [3.505, 7.687, 22.1], [1.488, 3.524, 20.348], [5.273, 9.251, 19.934], [8.606, 8.908, 20.328], [5.45, 2.467, 18.401], [0.005, 2.445, 22.094], [1.306, 2.223, 18.579], [4.682, 0.486, 17.904], [7.007, 7.687, 22.098], [8.753, 5.203, 23.859], [8.494, 10.224, 16.82], [8.756, 1.001, 20.343], [10.045, 0.327, 18.019], [5.256, 2.761, 23.911], [3.502, 5.16, 21.906], [0.089, 4.84, 19.68], [10.168, 6.116, 17.966], [7.003, 5.161, 21.903], [3.505, 2.438, 22.098], [5.254, 5.202, 23.861], [3.504, 3.909, 23.489], [8.757, 2.762, 23.915], [1.753, 1.326, 22.383], [9.904, 3.179, 18.52], [5.256, 8.012, 23.912], [7.006, 3.909, 23.487], [1.756, 5.204, 23.868], [3.213, 5.113, 16.525], [9.207, 6.275, 16.079], [6.078, 1.574, 14.918], [7.235, 6.304, 18.049], [4.673, 7.754, 19.007], [2.114, 9.945, 14.012], [1.618, 1.145, 14.313], [6.543, 2.753, 16.256], [2.019, 6.63, 16.471], [5.221, 3.89, 20.01], [6.145, 6.604, 16.51], [6.665, 10.34, 15.622], [8.769, 5.991, 20.187], [5.226, 8.074, 17.193], [7.391, 1.124, 18.079], [1.698, 6.703, 12.811], [8.387, 2.811, 17.151], [2.884, 10.083, 12.326], [8.908, 4.398, 16.252], [7.227, 3.598, 18.585], [0.227, 8.38, 19.055], [0.644, 8.781, 14.086], [1.935, 1.521, 16.952], [2.714, 2.133, 15.466]]}, "structure_after_r2SCAN": {"cell_angstrom": [10.5, 10.5, 29.0], "elements": "Si O Si Si Si O O O O Si O O Si O O O O O Si O O Si O O Si Si O Si O Si O O O O Si O O Si O Si O O O Si Si O Si Si Si O Si O O O Si O O O O O O O O Si O O O O O Si O O O Hf Hf Hf Hf Hf Hf O Hf O Hf O O O O O Hf Hf O O O O Hf O O O Hf O O O O O Hf O O O O Hf Hf Hf Hf O O O O O O O O Hf O Hf O O O Hf O O O O Hf O O O O Hf O Hf O O Hf O Ta Ta Ga O Ga Ta O O O O Ga O O O O O Ta O O O O O O Ga", "tags": "111101100011101111100011001001100010010001111001001111000110010000110111121221211111212122211222211112121211212212112211112112211122112222221222111111111111111111111111", "positions_angstrom": [[8.707, 8.694, 11.697], [9.146, 10.214, 11.963], [6.026, 7.624, 11.525], [2.298, 7.301, 9.372], [8.864, 7.868, 6.243], [10.338, 1.978, 11.657], [1.64, 6.122, 10.275], [5.533, 2.681, 6.581], [7.373, 4.471, 5.941], [2.384, 2.802, 8.796], [9.663, 7.606, 12.378], [9.297, 3.915, 10.221], [5.037, 4.92, 11.619], [10.433, 10.126, 8.472], [4.485, 10.001, 10.198], [8.759, 1.136, 9.704], [8.79, 8.387, 10.115], [3.309, 1.763, 9.606], [7.785, 7.464, 9.25], [9.747, 3.645, 5.292], [7.304, 3.575, 8.385], [9.928, 2.061, 5.672], [7.201, 6.706, 15.746], [8.659, 1.617, 16.343], [4.35, 5.27, 8.701], [6.373, 3.944, 7.091], [2.409, 8.523, 10.416], [0.784, 9.171, 7.459], [3.167, 4.187, 8.581], [1.917, 5.563, 11.789], [0.91, 4.311, 11.921], [6.188, 0.344, 5.562], [8.029, 0.079, 7.407], [1.421, 7.861, 8.145], [0.159, 3.348, 10.879], [2.064, 2.247, 7.333], [4.922, 0.519, 7.914], [6.164, 2.073, 11.949], [10.311, 8.581, 6.322], [8.949, 4.845, 6.073], [3.718, 6.763, 8.78], [6.012, 6.115, 12.099], [7.195, 8.479, 12.239], [8.534, 4.509, 8.944], [4.672, 0.909, 9.484], [1.906, 10.106, 6.776], [2.13, 1.106, 6.2], [8.978, 1.185, 11.316], [5.07, 1.144, 6.414], [5.334, 5.141, 7.432], [3.583, 9.226, 11.244], [4.56, 8.155, 11.934], [5.767, 1.65, 10.414], [7.97, 5.897, 9.506], [7.746, 10.481, 5.802], [3.649, 1.097, 5.616], [9.071, 6.394, 5.568], [5.177, 4.882, 10.015], [5.598, 3.562, 12.236], [9.815, 1.931, 7.301], [0.899, 1.515, 5.201], [5.666, 1.194, 13.196], [9.45, 4.824, 7.63], [9.256, 0.728, 8.24], [8.181, 7.773, 7.728], [7.981, 8.925, 5.362], [3.468, 5.157, 11.986], [7.778, 2.024, 11.965], [8.751, 1.072, 5.084], [0.212, 7.349, 13.556], [6.306, 7.736, 9.903], [1.049, 3.022, 9.598], [2.458, 8.738, 19.157], [6.434, 9.074, 23.818], [1.214, 7.184, 18.683], [8.184, 6.49, 22.719], [4.681, 1.238, 22.716], [2.673, 4.312, 20.053], [4.681, 6.488, 22.72], [3.83, 3.735, 17.786], [8.258, 7.615, 19.083], [3.996, 1.244, 15.538], [6.235, 5.14, 20.104], [2.212, 3.916, 15.492], [1.18, 10.369, 24.187], [1.347, 4.276, 18.381], [-0.564, 5.081, 22.24], [9.974, 6.532, 14.73], [-0.567, 9.077, 23.819], [1.181, 6.488, 22.723], [-0.571, 10.331, 22.234], [1.065, 0.605, 20.374], [2.82, 2.189, 19.552], [2.93, 10.326, 22.232], [-0.568, 3.824, 23.82], [6.433, 2.351, 22.428], [1.18, 2.675, 24.244], [4.878, 6.516, 20.587], [4.583, 9.922, 16.608], [3.185, 9.215, 15.339], [8.885, 8.271, 17.014], [8.183, 7.926, 24.246], [7.036, 9.184, 18.442], [4.681, 10.367, 24.189], [6.532, 10.304, 20.106], [-0.567, 7.607, 22.428], [1.081, 6.098, 20.446], [4.919, 1.156, 20.559], [8.18, 10.367, 24.193], [3.134, 0.064, 19.998], [8.183, 1.239, 22.718], [2.932, 9.074, 23.817], [9.726, 10.11, 20.237], [1.182, 7.928, 24.247], [3.095, 6.107, 18.806], [4.304, 5.803, 16.119], [6.434, 10.324, 22.233], [2.931, 7.6, 22.431], [0.878, 3.437, 20.621], [4.748, 9.203, 20.213], [8.04, 8.846, 20.645], [4.897, 2.421, 18.796], [-0.568, 2.359, 22.426], [0.707, 2.144, 18.829], [4.132, 0.461, 18.19], [6.433, 7.601, 22.429], [8.179, 5.117, 24.19], [8.107, 10.367, 17.168], [8.184, 0.94, 20.66], [9.656, 0.42, 18.424], [4.682, 2.675, 24.243], [2.928, 5.074, 22.237], [-0.491, 4.785, 19.988], [9.673, 6.154, 18.27], [6.43, 5.075, 22.235], [2.931, 2.352, 22.429], [4.68, 5.116, 24.193], [2.931, 3.823, 23.82], [8.184, 2.675, 24.246], [1.179, 1.24, 22.715], [9.358, 3.233, 18.793], [4.682, 7.926, 24.243], [6.432, 3.823, 23.818], [1.182, 5.118, 24.199], [2.742, 5.076, 16.854], [8.944, 6.423, 16.3], [5.749, 1.571, 14.972], [6.637, 6.382, 18.453], [4.155, 7.696, 19.294], [2.092, 9.995, 14.091], [1.454, 1.132, 14.459], [6.334, 2.891, 16.076], [1.484, 6.574, 16.803], [4.667, 3.848, 20.32], [5.717, 6.648, 16.829], [6.37, 10.419, 15.836], [8.215, 5.939, 20.499], [4.76, 8.119, 17.503], [6.832, 1.193, 18.306], [1.523, 6.623, 12.952], [7.831, 2.999, 17.273], [2.888, 10.116, 12.392], [8.58, 4.554, 16.495], [6.618, 3.677, 18.735], [-0.288, 8.353, 19.422], [0.634, 8.823, 14.09], [1.476, 1.552, 17.2], [2.36, 2.136, 15.76]]}, "run_times": ["melt and quench of 2 cells with the learned potential PET-MAD, 64 runs (168 atoms): 1,980 to 5,431 s each on 4 vCPUs (AMD EPYC, Intel Xeon).", "r²SCAN relaxation, 128 runs (168 atoms): 87 to 1,129 s each on 16 vCPUs (AMD EPYC, Intel Xeon).", "HSE06 single point, 4 runs (168 atoms): 411 to 964 s each on 16 vCPUs (AMD EPYC, Intel Xeon)."]}